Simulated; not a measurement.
{"formula": "LaRh6GeSi3", "space_group": "P-6m2", "property": "plasma frequency and Fermi velocity", "method": {"name": "r²SCAN", "program": "The DFT code and BoltzTraP2 26.3.1", "known_error": "In our tests on 28 metals, its plasma frequencies missed the measured ones by 13% in the median and were mostly too high, most of all in the magnets Fe and FeSn, at 1.7 and 2.6 times the measured."}, "notes": ["BoltzTraP2 interpolated the bands from 273 irreducible k-points. The sums over the Fermi surface are at 300 K, without spin–orbit coupling. The plasma frequency is Drude's, unscreened. All electrons are taken to have one mean free path λ, which isn't calculated. Correlations that make electrons heavier are left out."], "structure": {"cell": {"a": 7.059, "c": 3.833}, "sites": [["La", "1a", 0, 0, 0], ["Rh", "3j", 0.5349, 0.4651, 0], ["Rh", "3k", 0.1977, 0.8023, 0.5], ["Ge", "1c", "1/3", "2/3", 0], ["Si", "3k", 0.796, 0.204, 0.5]], "relaxed_in": "r²SCAN", "starting_structure": "a calculated one from the Open Quantum Materials Database"}, "values": {"plasma_frequency_eV": 3.29, "rms_fermi_velocity_1e5_m_per_s": 4.39, "resistivity_times_mean_free_path_1e-16_ohm_m2": 21.2, "lowest_plasma_frequency_eV": 2.99, "highest_plasma_frequency_eV": 3.82, "resistivity_times_mean_free_path_along_best_axis_1e-16_ohm_m2": 16.4, "resistivity_times_mean_free_path_along_worst_axis_1e-16_ohm_m2": 24.9}, "ground_state": {"method": "r²SCAN", "program": "dft", "energy_above_hull_meV_per_atom": 42, "magnetic_order": "none"}, "notes_on_the_results": {"notes": ["The plasma frequency is 2.99 eV in the ab plane and 3.82 along c, with a root mean square of 3.29. On their own k-mesh, these sums have 0.32 states per eV and atom at the Fermi level.", "The resistivity times λ is 24.9 × 10⁻¹⁶ Ω m² in the ab plane and 16.4 along c, with a harmonic mean of 21.2."]}, "run_times": {"this_property": ["r²SCAN single point with band energies (11 atoms, 360 k-points, bands at 56 k-points): 24 s on 4 vCPUs (AMD EPYC).", "r²SCAN single point with band energies, 4 runs (11 atoms, 360 k-points): from 13 s (bands at 126 k-points) to 25 s (bands at 320 k-points) on 16 vCPUs (AMD EPYC), summing to 82 s.", "BoltzTraP2, band interpolation and Boltzmann transport, 3 runs (11 atoms, 6 bands): from 4 s (56 irreducible k-points) to 5 s (273 irreducible k-points) on 4 vCPUs (AMD EPYC), summing to 13 s.", "Together these used 24 vCPU-minutes."]}}